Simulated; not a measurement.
{"formula": "KDyS2", "space_group": "R-3m", "property": "point defect", "of": {"defect": "Co on Dy's site"}, "method": {"name": "r²SCAN+rVV10 supercell at one k-point, searched from several starting structures in PBEsol, corrected for its size, and set against HSE06's band edges", "program": "VASP 6.6.1, with our DFT code for the band edges and the permittivity, and pydefect 0.10.1 for the correction", "known_error": "Twenty-nine levels of Ti to Cu, nearly all in tetrahedral semiconductors, were 0.2 eV from measured ones on average, but both in gaps of over 3.5 eV were 0.8 too high; formation energies were 0.5 eV off for Schottky and Frenkel pairs, nearly all in halides, and a like calculation of neutral oxygen vacancies was 0.8 eV off."}, "notes": ["Charges from +4 to −4 were calculated, in a supercell of 48 atoms whose images lie 11.1 Å apart. There, at one mean-value k-point, away from Γ, VASP relaxed 51 defect structures with PBEsol, and then, with r²SCAN+rVV10, the best at each charge that the defect held. A relaxation stops, often at its first step in the second functional, once it is predicted to gain under 4 meV more in the first or 8 meV in the second, and that gain is counted. One that runs out of steps may have up to 50 meV left. The size correction (after Kumagai and Oba) uses a static permittivity of 6.9 to 13.2 by axis.", "The remaining notes are on the crystal's structure and ground state.", "Dy is calculated as trivalent, with its 4f electrons held in the core, so their moment and levels are left out. Its PAW file is pslibrary's, regenerated with an added f projector that was set by agreement with VASP.", "The gap in r²SCAN+rVV10 is usually too narrow, but the 4f levels that are left out, above all Pr's and Tb's, can really lie inside a wide gap, and make the real one narrower still."], "caution": "Some of these results are doubtful; see the notes after them.", "structure": {"cell": {"a": 4.016, "c": 21.791}, "sites": [["K", "3a", 0, 0, 0], ["Dy", "3b", 0, 0, 0.5], ["S", "6c", 0, 0, 0.2347]], "relaxed_in": "r²SCAN+rVV10", "starting_structure": "a measured one from the Crystallography Open Database"}, "values": {"host_band_gap_eV": 3.22, "stable_charges": [3, 1, 0, -1, -2], "further_charges_may_be_stable": true, "transition_levels": [{"charges": "+3/+1", "above_valence_band_eV": 0.03, "below_conduction_band_eV": 3.19}, {"charges": "+1/0", "above_valence_band_eV": 0.68, "below_conduction_band_eV": 2.54}, {"charges": "0/-1", "above_valence_band_eV": 1.09, "below_conduction_band_eV": 2.13}, {"charges": "-1/-2", "above_valence_band_eV": 2.69, "below_conduction_band_eV": 0.52}], "formation_energy_with_fermi_level_at_valence_band_top_eV": {"+4": 1.96, "+3": 1.06, "+2": 1.11, "+1": 1.11, "0": 1.79, "-1": 2.88, "-2": 5.57}, "formation_energy_with_fermi_level_in_mid_gap_eV": 1.27, "growth_for_these_energies": {"favours_the_defect": "most", "chemical_potentials_from_elements_at_0_K_eV": {"Co": -0.8, "Dy": -6.21}, "in_equilibrium_with": ["solid Co₃S₄ from the Materials Project", "solid K₂S₃ from the Materials Project", "solid K₂CoS₂ from the Materials Project"]}, "unpaired_electrons_outside_4f_shells": {"+3": 5, "+1": 1, "0": null, "-1": 3, "-2": 2}, "capture_of_a_carrier": {"charge_before": 1, "captures": "electron", "zero_phonon_line_eV": 2.54, "relaxation_energy_eV": 0.36, "mean_phonon_energy_meV": 28, "huang_rhys_factor": 12.8, "classical_barrier_to_nonradiative_capture_eV": 3.24, "emission_peak_if_radiative_eV": 2.17, "emission_width_at_300_K_eV": 0.34}}, "ground_state": {"method": "r²SCAN+rVV10", "program": "our DFT code", "energy_above_hull_meV_per_atom": 0, "magnetic_order_without_4f_moments": "none"}, "notes_on_the_results": {"notes": ["Aligned by the mean electrostatic potential, HSE06's valence-band top lies 0.36 eV below r²SCAN+rVV10's, and its conduction-band bottom 0.22 eV above r²SCAN+rVV10's, whose gap is 2.64 eV with the supercell's settings. The 4f electrons of Dy are held in the core, so any band edge, level or trapping that they would bring is left out. Unless it is said below, a deep level stays put while those edges move, so its depth changes by that edge's shift.", "The level (+3/+1) takes more than one electron at once, but there the charge +2 lies 0.03 eV higher, so near that a negative U isn't shown.", "At a charge of 0, it has 6 S at 2.44 Å, where Dy had 6 S at 2.75 Å. At a charge of −1, with three unpaired electrons and 91% of the atoms' spin on one Co, it has 6 S at 2.65 Å, where Dy had 6 S at 2.75 Å. At a charge of +1, with one unpaired electron and 82% of the atoms' spin on one Co, it has 6 S at 2.41 Å, where Dy had 6 S at 2.75 Å. At a charge of −2, with two unpaired electrons and 94% of the atoms' spin on one Co, it has 3 S at 2.28 to 2.31 Å, where Dy had 6 S at 2.75 Å (of which 3 S are now 3.60 to 3.77 Å away), and lies 1.1 Å off the site. At a charge of +3, with five unpaired electrons and 63% of the atoms' spin on one Co, it has 4 S at 2.21 to 2.25 Å, where Dy had 6 S at 2.75 Å (of which 2 S are now 3.47 to 3.52 Å away), and lies 1.0 Å off the site, and one S atom has moved 2.2 Å towards the defect's site, and two S have formed a bond of 2.08 Å.", "At a charge of +2 it or the atoms near it can rearrange, but the best such structure that was found misses being stable by 0.03 eV where it comes nearest: it has 6 S at 2.29 to 2.47 Å, where Dy had 6 S at 2.75 Å, and lies 0.3 Å off the site, and 2 S atoms have moved 0.9 Å towards the defect's site, and two S have formed a bond of 2.12 Å.", "At a charge of +1 the defect can capture an electron from the conduction-band bottom, which frees 2.54 eV. The atoms then move, by 1.5 amu^½ Å in mass-weighted distance, and give 0.36 eV to phonons, so the emission peaks at 2.17 eV. Of that relaxation, 0.23 eV is the correction for the cell's size, mostly for the ions' polarisation beyond it. The motion and its forces are only those within the cell. By the forces that set off that motion, the phonons' mean energy is 28 meV, and so the Huang–Rhys factor is 13. That makes the band 0.24 eV wide at half its height in the cold, and 0.34 eV at 300 K. The two states' parabolas cross 3.2 eV up, which is the classical barrier to capture without light. Any error in HSE06's gap passes into these energies. Stiff modes rule the phonons' mean energy, so the Huang–Rhys factor is a lower bound. This isn't the light of a transition within Co's own d or f shells, which wasn't calculated. In our tests in GaN, this method's emission peaks were 0.15 to 0.9 eV too low.", "Where Co has a partly filled d or f shell, its levels are less sure, since r²SCAN misplaces such a shell. The spin isn't settled, since with four unpaired electrons the charge of 0 lies only about 0.11 eV higher than with none. That near the valence-band top, and at so high a charge, (+3/+1) may not lie in the gap at all, given the error of the correction for the cell's size.", "With the Fermi level at the valence-band top, the formation energy is 14.63 eV at a charge of −4. By these runs that charge is never stable, and in a larger cell the defect may not keep it.", "With the Fermi level less than 0.43 eV below the conduction-band bottom its energy is below zero, so it would form until it had pushed the Fermi level back.", "At a charge of +4, where it isn't stable, the last carriers may be the band's own, which only so small a cell holds near the defect. The size correction reaches 2.4 eV, so the energy at a charge of +4 is less sure. The level (+3/+1) lies inside r²SCAN's own valence band, and would leave the gap if it moved with that edge to HSE06's. An electron that might trap itself beside it wasn't sought. Only the nearest neighbours are listed, so longer bonds may be left out. HSE06 often makes so wide a gap too narrow, by a few tenths of an eV or, in the widest, by over 2 eV, so levels may lie further from one edge or both than is given, and one just inside the true gap may be missed. The edges' error also passes into the formation energies of charged states, and of those with a shallow or localised carrier.", "The remaining notes are on the crystal's structure and ground state.", "Learned potentials relaxed some other structures of this formula and put them higher, and DFT didn't calculate them, so one may still be lower."]}, "run_times": {"this_property": ["Our DFT code, r²SCAN single point, 2 runs (4 atoms): 6 s (108 k-points) and 8 s (400 k-points) on 4 vCPUs (AMD EPYC).", "Our DFT code, r²SCAN single point with band energies, 3 runs (4 atoms): from 6 s (108 k-points, bands at 8 k-points) to 8 s (108 k-points, bands at 68 k-points) on 4 vCPUs (AMD EPYC), summing to 20 s.", "Our DFT code, HSE06 single point (4 atoms, 108 k-points): 11 s on 16 vCPUs (AMD EPYC).", "Our DFT code, r²SCAN DFPT Γ-point phonons, permittivity and Born charges with their ground state (4 atoms, 108 k-points, 256-point k-mesh for the field's response in a reduced basis, 400-point k-mesh for the sum of the electric susceptibility): 2.8 min on 4 vCPUs (AMD EPYC).", "pydefect, finite-size charge corrections, 66 runs: 2 to 4 s each on 4 vCPUs, summing to 2.6 min.", "Its runs, timed or not, include those on the perfect crystal, and any on an element, but not those behind its hull of competing phases."]}}